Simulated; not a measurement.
{"formula": "Ta3V2Ru", "space_group": "P4/mmm", "property": "magnetic ground state among collinear orders", "method": {"name": "r²SCAN", "program": "dft", "known_error": "On metals of V to Ni other than oxides and halides in our tests, it told rightly whether a magnet has a net moment or is an antiferromagnet in 82 of 96, made strong magnets' net moments 14% too large on average, and gave moments to 13 of 22 that have no magnetic order. Its competing phases and elements may have used any of our builds. Put on one zero, their energies agreed within 0.13 meV per atom in nine of ten, but about one magnetic run in fifty ended in another state."}, "notes": ["The values leave out spin–orbit coupling."], "caution": "Some of these results are doubtful; see the notes after them.", "structure": {"cell": {"a": 3.135, "c": 9.528}, "sites": [["Ta", "1a", 0, 0, 0], ["Ta", "2g", 0, 0, 0.3311], ["V", "2h", 0.5, 0.5, 0.1664], ["Ru", "1d", 0.5, 0.5, 0.5]], "relaxed_in": "r²SCAN", "starting_structure": "a calculated one from the Alexandria database"}, "values": {"magnetic_order": "none", "kind_of_order_is_decided_in_this_method": true, "net_moment_μB_per_formula_unit": 0.0, "list_of_orders": [{"order": "parallel spins", "energy_meV_per_magnetic_atom": -0.8}, {"order": "no moments", "energy_meV_per_magnetic_atom": 0}]}, "ground_state": {"method": "r²SCAN", "program": "dft", "energy_above_hull_meV_per_atom": 56}, "notes_on_the_results": {"notes": ["By their coarse meshes of k-points, the list's energies can be several meV off.", "This is the lowest state found from ten collinear starts. The list's distances and energies, per V, are from rougher runs with fewer k-points, on the structure relaxed from parallel spins. With the two compared states relaxed and with the full k-points, the lowest of them loses its moments."]}}